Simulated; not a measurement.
{"step": "CH3OH* + F* → CH3O* + HF*", "face": "Rh(111)", "about": "Part of a network of reactions for the thermal atomic layer deposition of Rh on itself. The slab was cut from the crystal at rev-vdW-DF2's lattice (a = 3.811 Å), and is 6.6 Å thick, with its lowest 50% of atoms held. In rev-vdW-DF2's tests of this slab with Cl, CO and an adatom, a finer k-mesh than the energies' moved an energy of adsorption by up to 0.01 eV (0.6%), a wider cell (where the site was the same) by 0.04 eV (2.1%), and more held layers by 0.06 eV (3.0%), where the percentages are of those energies' mean size. The clean slab has no moment in rev-vdW-DF2, but r²SCAN+rVV10 has a magnetic state that is 3 meV an atom lower, which isn't used.", "method": "Plane-wave PAW DFT in our DFT code. rev-vdW-DF2 made the structures and vibrations, from starts that learned potentials proposed, and r²SCAN+rVV10, optB88-vdW and RPBE are single points on those structures. optB88-vdW is close kin to rev-vdW-DF2, so their agreement shows little, and RPBE has no dispersion, so it binds large fragments too weakly. A star marks what is adsorbed. Each fragment is alone in its cell on a clean face, where a film that grows is crowded and rough. Energies are electronic, with no zero-point energy unless they say so. The slab is Rh64, with its lowest 32 atoms held, in a cell of 1.01 nm² by 22.5 Å, with a dipole correction. Its k-mesh is 2×2 shifted for structures and 3×3 shifted for energies, which are extrapolated from a Gaussian smearing of 0.2 eV. Each energy had a search for lower electronic states. rev-vdW-DF2's also tested for a magnet, and the other methods have spin only where it found one. Wavenumbers are with the slab held still, so by the reduced mass the stretch of a bond to one of its atoms is too low, by up to about half where that atom is much the lighter. Reactants and products are each at their lowest found, and apart, from runs that aren't among those timed here. Atoms count as bonded within 1.22 times the sum of their covalent radii plus 0.1 Å, and hollows of different stacking aren't told apart.", "search": "The learned potential PET-MAD began 18 scans and 40 guesses with the bonds half made, and refined the lowest, which it also tried at 24 other places. Another learned potential climbed from 32 copies of the lowest tops. DFT tried 3 of the lowest paths, and a lower one may exist. Moves between sites and conformers are taken to be faster than the step. One calculator jumped between all these structures, which is the likely cause of any warning on its trajectory's energy.", "known_errors": ["Against 15 barriers of small molecules on Ru, Rh, Ir and NiAl, derived from measurements (three are those of functionals that match molecular beams, one of them RPBE), the mean absolute error was 0.41 eV (46% of the mean size) in rev-vdW-DF2, 0.50 (55%) in r²SCAN+rVV10, 0.35 (39%) in optB88-vdW and 0.16 (18%) in RPBE. On average rev-vdW-DF2 put the 7 from the gas 0.56 eV (77%) too low, the 5 splittings on the surface 0.29 eV (31%) too low and the 3 recombinations 0.28 eV (22%) too high. In rev-vdW-DF2, 29 differences between them of over 0.2 eV (0.87 on average) were 58% off, and 86% had the right sign. So rev-vdW-DF2 missed our pass mark (0.2 eV and 25%, with differences under 50% off and 85% right in sign). RPBE met it. Trends between faces are barely tested. No measured case had a halogen, a precursor or a large ligand, or was on Mo or a silicide.", "A random 162 steps were searched again on PET-MAD alone, about three times as hard and from another seed. In rev-vdW-DF2 its top was over 0.1 eV lower (about 14% of a typical barrier) in 24, and that much higher in 11. Only 10 of the lower ones were converged saddles that lead to the products, and those were at most 0.5 eV lower.", "As a test of the program alone, VASP made r²SCAN+rVV10 single points on the same structures for 1099 steps of smaller fragments without spin. Its barriers differed from our DFT code's by a mean 0.004 eV (0.6% of their mean size), and by at most 0.03."], "outcome": "The top is a saddle that was converged on DFT's forces, with a negative curvature along its mode. DFT relaxations from its two sides gave the structures before and after it. Those could stop at 0.05 eV/Å, so either may be a shelf and no true minimum.", "top_above_the_reactants_eV": {"rev-vdW-DF2": 0.09, "r²SCAN+rVV10": 0.19, "optB88-vdW": 0.11, "RPBE": 0.07, "range": "0.12 eV, 104% of their mean size (0.10 eV without RPBE)"}, "reaction_energy_eV": {"rev-vdW-DF2": 0.02, "r²SCAN+rVV10": 0.17, "optB88-vdW": 0.05, "RPBE": -0.09, "range": "0.26 eV, of values near zero (0.15 eV without RPBE)", "signs": "differ, but only by RPBE's"}, "rates": {"about": "By transition-state theory, at kT/h over the highest in free energy of the top and the two sides, with no tunnelling, diffusion or count of equivalent paths. Where two fragments meet, a constant is per site, and is to be multiplied by both coverages. The adsorbate's atoms vibrate harmonically on a rigid slab, with imaginary modes and those under 50 cm⁻¹ raised to that, which understates the entropy of what is loosely bound.", "°C": [200, 300, 400], "forward": {"rev-vdW-DF2_zero_point_change_to_the_top_eV": -0.07, "rev-vdW-DF2_prefactor_over_the_top_at_300_°C_per_s": "8.8e+12", "log10_rate_constant_per_s": {"rev-vdW-DF2": [12.7, 12.8, 12.8], "r²SCAN+rVV10": [11.6, 11.9, 12.1], "optB88-vdW": [12.4, 12.6, 12.7], "RPBE": [12.9, 12.9, 13.0], "range": [1.3, 1.0, 0.9], "range_without_RPBE": [1.1, 0.9, 0.7]}}, "backward": {"rev-vdW-DF2_zero_point_change_to_the_top_eV": 0.01, "rev-vdW-DF2_prefactor_over_the_top_at_300_°C_per_s": "1.3e+12", "log10_rate_constant_per_s": {"rev-vdW-DF2": [11.2, 11.4, 11.5], "r²SCAN+rVV10": [11.8, 11.9, 11.9], "optB88-vdW": [11.4, 11.5, 11.6], "RPBE": [10.3, 10.6, 10.8], "range": [1.5, 1.3, 1.1], "range_without_RPBE": [0.6, 0.5, 0.4]}}}, "in_rev-vdW-DF2": {"apart": {"CH3OH*": "O to 1 Rh", "F*": "F to 3 Rh", "CH3O*": "O to 3 Rh", "HF*": "no bond to the slab"}, "along_the_path": {"before": {"eV_against_the_top_on_the_structures_mesh": -0.38, "parting_O5–H6_Å": 1.08, "forming_H6–F7_Å": 1.31, "bonded": "O to 2 Rh; F to 1 Rh"}, "top": {"eV_against_the_top_on_the_structures_mesh": 0.0, "parting_O5–H6_Å": 2.06, "forming_H6–F7_Å": 0.95, "bonded": "O to 3 Rh"}, "after": {"eV_against_the_top_on_the_structures_mesh": -0.22, "parting_O5–H6_Å": 3.73, "forming_H6–F7_Å": 0.95, "bonded": "O to 3 Rh"}}, "at_the_top": {"bonds_to_the_slab_Å": {"O5–Rh(s)": [2.13, 2.15, 2.38]}, "own_bonds_Å": {"C1–H2": 1.1, "C1–H3": 1.1, "C1–H4": 1.1, "C1–O5": 1.45, "H6–F7": 0.95}, "bader_charge_e": -0.48, "bader_charges_e": {"C1": 0.44, "H2": 0.04, "H3": 0.03, "H4": 0.04, "O5": -0.99, "H6": 0.68, "F7": -0.72}, "work_function_eV": {"clean": 5.43, "with_it": 5.18}, "d_band_centre_of_the_bonded_atoms_when_clean_eV": -1.77, "largest_move_of_a_slab_atom_Å": 0.05, "wavenumbers_cm-1": "147i 34 56 70 125 152 175 222 304 354 460 928 1109 1120 1400 1423 1427 2919 2998 3014 3566", "structure_Å": "C1 0.00 0.00 2.89; H2 -0.84 -0.52 3.37; H3 0.86 -0.68 2.80; H4 0.29 0.88 3.48; O5 -0.42 0.43 1.58; H6 -1.02 2.27 2.27; F7 -0.92 3.05 2.81; Rh(s) -0.59 -1.05 0.03; Rh(s) -1.99 1.31 0.01; Rh(s) 0.79 1.29 0.04"}}, "notes_on_the_results": {"doubts": ["The minimum just before the top, with the reactants side by side, lies 0.27 eV below them apart, so the barrier from there is that much higher."]}, "run_times": ["a search for a fragment's poses with the learned potential PET-MAD (70 atoms): 238 s on 16 vCPUs (AMD EPYC).", "a search for a step's saddles with the learned potential PET-MAD (71 atoms): 1,173 s on 16 vCPUs (AMD EPYC).", "rev-vdW-DF2 search for a saddle and its ends in our DFT code, with the learned potential PET-MAD choosing the steps (71 atoms): 921 s on 16 vCPUs (AMD EPYC).", "rev-vdW-DF2 relaxation of a slab in our DFT code (64 atoms): 27 s on 16 vCPUs (AMD EPYC).", "rev-vdW-DF2 single point on a slab in our DFT code, with a search for lower electronic states, 3 runs (64 to 71 atoms): 21 to 447 s each on 16 vCPUs (AMD EPYC).", "r²SCAN+rVV10 single point on a slab in our DFT code, with a search for lower electronic states, 2 runs (64 to 71 atoms): 103 to 242 s each on 16 vCPUs (AMD EPYC).", "optB88-vdW single point on a slab in our DFT code, with a search for lower electronic states, 2 runs (64 to 71 atoms): 43 to 77 s each on 16 vCPUs (AMD EPYC).", "RPBE single point on a slab in our DFT code, with a search for lower electronic states, 2 runs (64 to 71 atoms): 26 to 55 s each on 16 vCPUs (AMD EPYC).", "searches for saddles and their ends with a learned potential, and not DFT (71 atoms): 41 s on one shared H100.", "rev-vdW-DF2 force constants of an adsorbate by finite differences in our DFT code, 2 runs (71 atoms): 338 to 481 s each on 16 vCPUs (AMD EPYC)."]}